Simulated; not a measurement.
{"formula": "HfB2", "space_group": "P6/mmm", "property": "relaxed structure and ground state", "method": {"name": "PBE0", "program": "dft", "in_general": "The crystal is relaxed with density functional theory in a plane-wave PAW code, using PBE0, a hybrid functional with a quarter of exact exchange, with spin. DFT starts from a learned potential's guess (PET-MAD or PET-OMat) where that lies near the starting structure, and from the starting structure too where the guess goes far. A few collinear magnetic orders are tried wherever a moment survives, and the relaxation keeps the starting symmetry unless such an order lowers it. All this is at 0 K, for perfectly ordered crystals, without zero-point energy, spin–orbit coupling, a Hubbard U or long-range dispersion forces. Here r²SCAN relaxes each crystal first and searches its magnetic orders. PBE0 then relaxes it again on a coarser k-mesh, and its energy is corrected to the usual mesh by the change that r²SCAN shows between the two. In HSE06, where we tested it, that leaves an error of about 2 meV per atom in an insulator, and up to 20 in a metal. Where both functionals give a crystal no moments and a gap of over 0.15 eV, and r²SCAN shows that the coarser mesh displaces its structure, that is corrected in the same way."}, "notes": ["PBE0 began from r²SCAN's result, and ran on a coarser k-mesh. Its energy is corrected to the usual mesh by the change that r²SCAN shows between the two, which in a metal leaves it uncertain by 5 to 20 meV per atom."], "values": {"volume_Å3_per_atom": 9.86, "density_g_per_cm3": 11.23, "formation_energy_eV_per_atom": -1.087, "band_gap_eV": 0.0, "magnetic_order": "none"}, "structure": {"cell": {"a": 3.134, "c": 3.477}, "sites": [["Hf", "1a", 0, 0, 0], ["B", "2d", "1/3", "2/3", 0.5]], "relaxed_in": "PBE0", "starting_structure": "a measured one from the Crystallography Open Database", "before_relaxation": {"space_group": "P6/mmm", "cell": {"a": 3.14, "c": 3.48}, "sites": [["Hf", "1a", 0, 0, 0], ["B", "2d", "1/3", "2/3", 0.5]]}}, "measured": ["Measured at an unlisted temperature: a = 3.140 Å and c = 3.480 Å (Holleck, Journal of Nuclear Materials, 1967; COD 1510711). The relaxed volume is 0.5% smaller."], "notes_on_the_results": {"notes": ["Relaxed HfB₂: space group P6/mmm, 3 atoms in the primitive cell, 9.86 Å³ per atom, 11.23 g/cm³", "Neighbours: Hf has 12 B at 2.51 Å and 8 Hf (6 at 3.13 and 2 at 3.48 Å). B has 3 B at 1.81 Å and 6 Hf at 2.51 Å.", "Formation energy: −1.087 eV per atom, from hcp Hf (space group P6_3/mmc) and α-rhombohedral B (space group R-3m).", "Magnetism: no moments. No lower state with moments came from a search in r²SCAN.", "r²SCAN had relaxed the crystal to 9.88 Å³ per atom.", "Band gap (PBE0): none, so it is a metal."]}, "run_times": {"this_calculation": ["r²SCAN single point, 6 runs (3 atoms): from 1 s (1,210 k-points, light settings) to 5 s (1,210 k-points, spin-polarised, light settings) on 4 vCPUs, summing to 18 s.", "r²SCAN relaxation, 2 runs (3 atoms, 5 steps): 7 s (1,584 k-points) and 21 s (8,379 k-points) on 4 vCPUs (AMD EPYC).", "PBE0 relaxation (3 atoms, 900 k-points, 4 steps): 80 s on 16 vCPUs (AMD EPYC).", "Together these used 24 vCPU-minutes."]}}